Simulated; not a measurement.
{"formula": "Cr2PaMoO8", "space_group": "C2", "property": "orbital make-up of the electronic states", "method": {"name": "r²SCAN+U (U = 1 eV on Cr and 2.7 eV on Mo), with Löwdin's projections of the states", "program": "our DFT code", "known_error": "In our tests on eleven compounds of Cr to Ni, VASP's U, which acts on other orbitals than our DFT code's, gave the d states 1 to 9 points more of the valence edge, in one made the lowest empty state another band's, and moved the d states' centre up by up to 0.4 eV and the anion's p down by up to 0.6 in the five where those were compared, while another choice of orbitals often changes a share by 10 to 60% of itself."}, "notes": ["Our DFT code projects the states on free atoms' orbitals, made orthogonal by Löwdin's method, and our own script averages over energy, so counts and shares are approximate.", "A shell's centre is the mean energy of the middle 80% of its filled states, over all its element's atoms, and its marks are the means around their 10% and 90% points. Its count includes its share of the bonds, so a formally empty shell has one too.", "What a shell has below the lowest energy that is counted, as in the 2s bands of N, O and F, is left out, so its count can be short.", "Energies are from the valence-band top, and states are counted down to −12 eV. A shell may have gaps between its marks, so its centre is a mean and needn't be a level. Weight in a distant band can pull a mark far out, and the centre too.", "The U lowers the filled states of the shell that it acts on and raises the empty ones, so these figures depend on its size.", "In reality the 5f states of Pa are much changed by spin–orbit coupling and by correlation, which are left out, so their figures are only a rough guide.", "The shares of the highest filled and the lowest empty state are means over any states that are degenerate with them. Those within 0.3 eV can differ, since a flatter band nearby can outweigh that state.", "The rest of the states lies in shells that aren't named, such as most elements' outer s, or in no orbital, as between the atoms. Most metals' empty p shells aren't projected on, so their neighbours' counts and shares take in part of that weight.", "The d shell of Pa is wide enough to take in part of the neighbours' states, so its weight in the filled states can be too high.", "The remaining notes are on the crystal's structure and ground state.", "Few compounds of Pa have been made, so a missing competing phase is likelier than usual.", "The gap in r²SCAN+U may be too narrow, but a U on Mo or W can also open a gap in a crystal that is really a metal.", "r²SCAN+U can choose the wrong magnetic order, or give one to a crystal that really has none.", "With a U, an order of the d orbitals can distort a crystal far more than it really does."], "caution": "The crystal's structure or ground state is in some doubt; see the notes after the results.", "structure": {"cell": {"a": 6.501, "b": 10.501, "c": 4.917, "beta": 129.57}, "sites": [["Cr", "2a", 0, 0, 0], ["Cr", "2b", 0, 0.1644, 0.5], ["Pa", "2a", 0, 0.4388, 0], ["Mo", "2b", 0, 0.712, 0.5], ["O", "4c", 0.1548, 0.8669, 0.8964], ["O", "4c", 0.1849, 0.2821, 0.4149], ["O", "4c", 0.2457, 0.5508, 0.5009], ["O", "4c", 0.2486, 0.1211, 0.0172]], "relaxed_in": "r²SCAN+U (U = 1 eV on Cr and 2.7 eV on Mo)", "starting_structure": "a calculated one from the Alexandria database"}, "values": {"filled_shells": {"Cr 3d": {"electrons_per_atom": 4.1, "centre_eV": -2.68, "lower_mark_eV": -5.8, "upper_mark_eV": -0.5}, "Pa 6d": {"electrons_per_atom": 1.5, "centre_eV": -4.93, "lower_mark_eV": -6.6, "upper_mark_eV": -2.2}, "Pa 5f": {"electrons_per_atom": 1.5, "centre_eV": -3.21, "lower_mark_eV": -5.5, "upper_mark_eV": -1.0}, "Mo 4d": {"electrons_per_atom": 3.5, "centre_eV": -4.69, "lower_mark_eV": -6.6, "upper_mark_eV": -1.2}, "O 2p": {"electrons_per_atom": 4.8, "centre_eV": -3.9, "lower_mark_eV": -6.2, "upper_mark_eV": -1.7}}, "shares_within_0.3_eV_of_the_valence_band_top_percent": {"O 2p": 43, "Cr 3d": 38, "Mo 4d": 10, "Pa 5f": 4, "Pa 6d": 1, "the rest": 5}, "shares_within_0.3_eV_of_the_conduction_band_bottom_percent": {"Mo 4d": 53, "O 2p": 27, "Pa 5f": 6, "Cr 3d": 6, "Pa 6d": 2, "the rest": 5}, "shares_of_the_highest_filled_state_percent": {"O 2p": 45, "Cr 3d": 32, "Mo 4d": 11, "Pa 5f": 7, "the rest": 6}, "shares_of_the_lowest_empty_state_percent": {"Mo 4d": 54, "O 2p": 25, "Pa 5f": 8, "Cr 3d": 6, "Pa 6d": 2, "the rest": 5}, "other_spins_edge_below_the_valence_band_top_eV": 1.2, "other_spins_edge_above_the_conduction_band_bottom_eV": 0.85, "top_and_bottom_have_opposite_spins": false}, "ground_state": {"method": "r²SCAN+U", "program": "our DFT code", "energy_above_hull_meV_per_atom": 127, "magnetic_order": "ferromagnetic", "kind_of_order_is_decided_in_this_method": false}, "notes_on_the_results": {"notes": ["The remaining notes are on the crystal's structure and ground state.", "The crystal's relaxation moved far from the starting structure.", "The crystal's relaxation began in space group I-4m2 with 12 atoms in the primitive cell, and didn't keep that symmetry.", "The magnetic order is undecided, since no other order was obtained on this structure.", "The gap depends on the order: in r²SCAN+U and on the same k-points, another state, with opposed spins and no net moment, has a gap that is 0.34 eV wider.", "The electrons with a U may settle in several states, and this is the lowest that a search found in this cell."]}, "run_times": {"this_property": ["Our DFT code, r²SCAN+U single point with density of states (12 atoms, 7×7×7 k-mesh, 13×13×13 k-mesh for the density of states, spin-polarised): 3.4 min on 16 vCPUs (Intel Xeon)."]}}